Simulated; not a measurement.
{"formula": "Rb2PaCl7", "space_group": "C2/c", "property": "relaxed structure and formation energy", "method": {"name": "r²SCAN+rVV10", "program": "dft", "known_error": "On compounds of Pa to Cm in our tests, with or without rVV10, it missed over 50 measured formation enthalpies by 0.07 to 0.08 eV per atom and 147 volumes by 2.2% on average. Its competing phases and elements may have used any of our builds. Put on one zero, their energies agreed within 0.13 meV per atom in nine of ten, but about one magnetic run in fifty ended in another state."}, "notes": ["The values with spin–orbit coupling rest on a further run, with no atom moved. All the others leave it out. With Pa to Cm we haven't tested the coupling's effect on the formation energy against measurement, and it can differ much between functionals and between programs.", "The hull is built from a list of measured and predicted phases of these elements, in the same method. Most of those were relaxed by a learned potential and then loosely by DFT, which in a few left the potential's cell as it was.", "In our tests the cohesive energies of Th to Cm missed by up to 1 eV per atom.", "A label such as Cl1 counts that element's sites, in the structure's order.", "The formation energy is relative to bcc Rb, tetragonal Pa and Cl₂ molecules.", "Our list of phases has no other structure of this formula, so none was compared.", "Few compounds of Pa have been made, so a missing competing phase is likelier than usual.", "Protactinium has no stable isotope, so this crystal is radioactive.", "Where empty 5f levels set the gap, that in r²SCAN+rVV10 can be far narrower than a hybrid functional's, and we haven't tested it against measurement.", "With spin–orbit coupling a gap in r²SCAN+rVV10 is usually too narrow, so it needn't be nearer the real one than the gap without."], "caution": "Some of these results are doubtful; see the notes after them.", "values": {"formation_energy_eV_per_atom": -2.27, "energy_above_hull_meV_per_atom": 13, "cohesive_energy_eV_per_atom": 4.04, "band_gap_eV": 2.29, "gap_is_direct": true, "least_direct_gap_eV": 2.29, "density_g_per_cm3": 3.78, "volume_Å3_per_atom": 28.54, "magnetic_order": "none", "formation_energy_with_spin_orbit_eV_per_atom": -2.277, "band_gap_with_spin_orbit_eV": 2.07, "least_direct_gap_with_spin_orbit_eV": 2.07, "dimensions_of_bonding": 3, "is_polar": false, "nearest_neighbours_Å": {"Pa–Cl": 2.59, "Rb–Cl": 3.26}, "neighbours": {"Rb": "9 Cl at 3.26 to 3.77 Å [2 more Cl at 4.17 to 4.22 Å]", "Pa": "7 Cl at 2.59 to 2.77 Å", "Cl1": "1 Pa at 2.77 Å and 4 Rb (2 at 3.31 and 2 at 3.77 Å)", "Cl2": "1 Pa at 2.62 Å and 2 Rb at 3.28 and 3.37 Å", "Cl3": "1 Pa at 2.65 Å and 2 Rb at 3.36 and 3.48 Å", "Cl4": "1 Pa at 2.59 Å and 3 Rb (1 at 3.26, 1 at 3.34 and 1 at 3.63 Å)"}, "lowest_mixture_of_other_formulas": [{"formula": "RbPaCl6", "space_group": "R-3", "share_of_atoms": 0.8, "formation_energy_eV_per_atom": -2.283, "structure_is_from": "our own calculations"}, {"formula": "RbCl", "space_group": "Pm-3m", "share_of_atoms": 0.2, "formation_energy_eV_per_atom": -2.282, "structure_is_from": "the Materials Project"}], "energy_above_that_mixture_meV_per_atom": 13}, "structure": {"cell": {"a": 17.499, "b": 8.408, "c": 10.821, "beta": 134.19}, "sites": [["Rb", "8f", 0.168, -0.0182, 0.2128], ["Pa", "4e", 0, 0.5672, 0.25], ["Cl", "4e", 0, 0.8973, 0.25], ["Cl", "8f", 0.0834, 0.3414, 0.0544], ["Cl", "8f", 0.119, 0.3169, 0.4417], ["Cl", "8f", 0.1793, 0.3749, 0.8422]], "relaxed_in": "r²SCAN+rVV10", "before_relaxation": {"source": "a calculated one from the Alexandria database", "space_group": "C2/c", "cell": {"a": 17.685, "b": 8.69, "c": 12.294, "beta": 129.94}, "sites": [["Rb", "8f", 0.1911, 0.0621, 0.2889], ["Pa", "4e", 0, 0.6142, 0.25], ["Cl", "4e", 0, 0.9216, 0.25], ["Cl", "8f", 0.0898, 0.338, 0.0169], ["Cl", "8f", 0.1166, 0.365, 0.3744], ["Cl", "8f", 0.1559, 0.3197, 0.7744]]}}, "notes_on_the_results": {"notes": ["DFT reaches this structure both by itself and after a learned potential has taken the relaxation's first steps. No distortion of lower symmetry was looked for, except any that an order of spins or orbitals brings, so the crystal may be unstable against one.", "The crystal's relaxation moved far from the starting structure.", "The RbCl in the mixture lies 5 meV per atom below its usual form, which is in space group Fm-3m (COD 9009736).", "No moments survive from a start with parallel spins.", "The band gap is direct, at a point near k = (0.1, 0.55, 0.25). The conduction bands are as low at the zone-boundary point k = (0.5, 0.5, 0), to within 0.01 eV. Here k is in the reciprocal axes of the conventional cell."]}, "run_times": {"relaxation_and_ground_state": ["The learned potential PET-MAD, first guess at the structure, which DFT may not use (20 atoms): 14 s on 4 vCPUs (AMD EPYC).", "r²SCAN+rVV10 single point, 3 runs (20 atoms): from 13 s (72 k-points) to 14 s (16 k-points, spin-polarised) on 16 vCPUs (Intel Xeon), summing to 41 s.", "r²SCAN+rVV10 single point (20 atoms, 16 k-points): 19 s on 4 vCPUs (Intel Xeon).", "r²SCAN+rVV10 relaxation, 3 runs (20 atoms): from 8 s (16 k-points, 2 steps) to 28 s (16 k-points, 9 steps) on 16 vCPUs (Intel Xeon), summing to 51 s.", "r²SCAN+rVV10 single point with band energies, 3 runs (20 atoms, 18 k-points): from 8 s (bands at 30 k-points) to 17 s (bands at 48 k-points) on 16 vCPUs (Intel Xeon), summing to 36 s.", "r²SCAN+rVV10+SOC single point with band energies, 2 runs (20 atoms, 16 k-points): 19 s (bands at 13 k-points) and 39 s (with a search for the band edges over many further k-points) on 16 vCPUs (Intel Xeon).", "Together these used 52 vCPU-minutes."]}}